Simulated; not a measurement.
{"material": "amorphous B₀.₅Sc₀.₅O₁.₂₉N₀.₁₄ on 4H-SiC", "family": "amorphous insulators on GaN and silicon carbide", "design": {"channel": "4H-SiC", "host": "Sc", "guest": "B", "share": 0.5, "nitrogen": 0.1}, "what": "one cell of amorphous B₀.₅Sc₀.₅O₁.₂₉N₀.₁₄", "formula": "Sc25B25N8O63", "method": "Quenched from the melt with the learned potential PET-MAD, which also gave the vibrations, and relaxed with its cell in r²SCAN (our DFT code). The gap with vibrations is from one snapshot, so its difference from the gap at rest is noisy. A gap is at Γ. It passes over one filled level for every 20 anions, and up to as many empty ones that are spread over fewer than ten atoms. The optical permittivity is from r²SCAN in VASP.", "check_against_measurements": {"summary": "Barriers for holes were compared with 18 photoemission values from three groups, mostly of simple oxides on GaN. A change of insulator within one group's values was 0.63 eV off, against 1.03 eV for predicting no change, but among the metal oxides alone it was hardly better than predicting no change. Barriers for electrons failed the same check (1.6 eV off, no better than no change), and oxynitrides, the interface's own dipole and the other properties are unchecked.", "properties": {"barrier for holes": {"bar": "missed, with an error in a change of 0.63 eV, where 0.5 was allowed and predicting no change gives 1.03", "least_change_taken_as_resolved": "0.65 eV"}}, "failed": {"barrier for electrons": "an error in a change of 1.63 eV, against a bar of 0.50 and 1.60 for predicting no change"}}, "known_limit": "Against 12 measured cases on GaN and SiC, ten of this method's conduction edges were within about 0.8 eV, as often high as low. MgO's was about 3 eV too low, and that of an oxide of Al and Ti 1.5 eV too high. So a change in the barrier for electrons between insulators was no better than predicting none.", "caveats": ["By our own rule, a cell is partly crystallised if its cations' strongest Bragg peak is over half a perfect crystal's. Glassy ones have 0.15 to 0.4 of it, and some lie between.", "The hybrid's gaps of these glasses can miss those of real films by about 2 eV either way. Silica's is 9.9 eV against a measured 8.9 (Afanas'ev and Stesmans, 2000), and MgO's barriers on GaN are 2.3 eV for holes and 0.1 for electrons, against a measured 1.2 and 2.8 (Supardan and colleagues, 2019)."], "quench_ps": 14.4, "partly_crystallised": false, "density_g_cm3": 2.581, "optical_permittivity_zz": 3.102, "gap_ev": {"r2scan": 4.049, "hse06": 5.183, "dielectric_dependent_pbe0": 6.644, "dielectric_dependent_pbe0_with_vibrations": 6.839}, "cations": {"B": {"anions_around": 2.92, "median_bond_angstrom": 1.377}, "Sc": {"anions_around": 6.08, "median_bond_angstrom": 2.128}}, "largest_force_left_ev_angstrom": 0.038, "structure_from_learned_potential": {"lattice_angstrom": [[11.867, 0.0, 0.0], [0.0, 11.867, 0.0], [0.0, 0.0, 11.867]], "sites_fractional": [["O", 0.8104, 0.8367, 0.5613], ["B", 0.2992, 0.1841, 0.9334], ["O", 0.3896, 0.4007, 0.2699], ["O", 0.8144, 0.231, 0.2197], ["B", 0.1908, 0.4962, 0.0379], ["O", 0.0961, 0.2898, 0.7776], ["B", 0.8483, 0.9239, 0.6267], ["Sc", 0.8172, 0.5221, 0.3854], ["O", 0.1731, 0.0227, 0.5171], ["B", 0.5944, 0.1535, 0.2527], ["O", 0.5683, 0.2714, 0.8746], ["O", 0.3148, 0.2634, 0.8479], ["N", 0.5765, 0.0523, 0.3105], ["Sc", 0.1744, 0.2896, 0.1277], ["O", 0.8349, 0.7894, 0.2128], ["O", 0.3522, 0.7235, 0.5667], ["O", 0.3056, 0.4442, 0.5633], ["O", 0.9472, 0.1954, 0.8807], ["Sc", 0.6892, 0.7214, 0.5705], ["B", 0.0349, 0.4851, 0.1777], ["O", 0.0122, 0.1409, 0.6678], ["O", 0.3036, 0.8088, 0.3667], ["N", 0.8074, 0.5388, 0.5739], ["O", 0.8008, 0.6375, 0.9076], ["O", 0.284, 0.0739, 0.9181], ["B", 0.5019, 0.5331, 0.5252], ["Sc", 0.4032, 0.5239, 0.1471], ["Sc", 0.9105, 0.2501, 0.0473], ["B", 0.3177, 0.3356, 0.3305], ["B", 0.0361, 0.6302, 0.4723], ["O", 0.8118, 0.0074, 0.9173], ["Sc", 0.5561, 0.587, 0.7929], ["O", 0.9826, 0.4438, 0.274], ["B", 0.8541, 0.9322, 0.9926], ["Sc", 0.8765, 0.8101, 0.3934], ["O", 0.5427, 0.8065, 0.5599], ["N", 0.6732, 0.455, 0.7337], ["B", 0.5737, 0.6846, 0.0538], ["O", 0.9594, 0.5413, 0.1024], ["Sc", 0.3001, 0.6432, 0.4014], ["O", 0.0155, 0.8832, 0.4558], ["O", 0.3635, 0.2947, 0.4343], ["O", 0.3699, 0.7879, 0.9857], ["Sc", 0.0149, 0.7828, 0.7621], ["O", 0.5882, 0.1573, 0.1353], ["Sc", 0.6544, 0.3158, 0.1109], ["O", 0.5201, 0.6167, 0.6075], ["B", 0.8502, 0.4982, 0.1189], ["O", 0.4466, 0.4442, 0.7941], ["B", 0.8288, 0.9065, 0.2108], ["Sc", 0.9634, 0.2758, 0.3088], ["O", 0.3144, 0.6345, 0.2344], ["O", 0.5243, 0.4101, 0.0777], ["O", 0.8409, 0.9593, 0.3083], ["N", 0.629, 0.2651, 0.2994], ["Sc", 0.6669, 0.6825, 0.251], ["B", 0.427, 0.7164, 0.9158], ["O", 0.1413, 0.7006, 0.8429], ["O", 0.1428, 0.6661, 0.4526], ["O", 0.1737, 0.2525, 0.6058], ["O", 0.6563, 0.513, 0.323], ["O", 0.5159, 0.6594, 0.1568], ["O", 0.8089, 0.9605, 0.1047], ["B", 0.5651, 0.9448, 0.3015], ["Sc", 0.2665, 0.3694, 0.7209], ["O", 0.3129, 0.2356, 0.0396], ["N", 0.5235, 0.6507, 0.9512], ["O", 0.5462, 0.4277, 0.5374], ["Sc", 0.668, 0.0495, 0.0253], ["Sc", 0.8411, 0.7029, 0.0505], ["O", 0.1433, 0.8041, 0.6526], ["B", 0.6765, 0.2281, 0.8724], ["B", 0.9079, 0.5922, 0.6292], ["B", 0.3164, 0.0189, 0.239], ["N", 0.1474, 0.4619, 0.1442], ["O", 0.6723, 0.7392, 0.0753], ["O", 0.403, 0.2849, 0.6295], ["O", 0.1246, 0.5425, 0.9573], ["Sc", 0.2076, 0.1696, 0.4464], ["O", 0.696, 0.6911, 0.7439], ["O", 0.2078, 0.5306, 0.7706], ["B", 0.0401, 0.2644, 0.8769], ["Sc", 0.3851, 0.79, 0.2188], ["O", 0.5542, 0.837, 0.287], ["B", 0.4662, 0.728, 0.576], ["Sc", 0.3827, 0.9575, 0.9894], ["O", 0.0385, 0.1763, 0.4182], ["O", 0.4559, 0.5632, 0.4253], ["O", 0.7818, 0.5737, 0.17], ["Sc", 0.2573, 0.6898, 0.708], ["O", 0.3059, 0.4777, 0.0148], ["N", 0.9011, 0.655, 0.7298], ["O", 0.9494, 0.6456, 0.3976], ["O", 0.81, 0.3401, 0.3842], ["O", 0.8174, 0.3973, 0.0766], ["O", 0.0128, 0.5834, 0.5765], ["O", 0.069, 0.309, 0.9772], ["O", 0.9174, 0.8405, 0.9764], ["B", 0.7396, 0.4896, 0.6531], ["B", 0.3618, 0.3479, 0.5418], ["B", 0.1561, 0.587, 0.858], ["Sc", 0.0015, 0.0462, 0.5137], ["O", 0.2845, 0.0835, 0.3166], ["O", 0.905, 0.9121, 0.7278], ["O", 0.4005, 0.7018, 0.8014], ["O", 0.7296, 0.2165, 0.9787], ["N", 0.3471, 0.9494, 0.1589], ["O", 0.5414, 0.9845, 0.963], ["O", 0.8392, 0.0334, 0.5927], ["B", 0.0912, 0.2221, 0.6785], ["B", 0.7972, 0.6609, 0.7964], ["O", 0.7227, 0.1908, 0.7755], ["O", 0.2157, 0.2957, 0.3033], ["B", 0.75, 0.2767, 0.307], ["Sc", 0.5427, 0.4046, 0.365], ["Sc", 0.8649, 0.0915, 0.7653], ["Sc", 0.1793, 0.8551, 0.4904], ["Sc", 0.5486, 0.3369, 0.7101], ["Sc", 0.425, 0.3612, 0.945], ["O", 0.7361, 0.6971, 0.4056], ["O", 0.027, 0.2165, 0.1647]]}, "structure_after_r2scan": {"lattice_angstrom": [[11.243, 0.255, 0.114], [0.255, 12.125, -0.368], [0.114, -0.368, 11.882]], "sites_fractional": [["O", 0.7925, 0.8539, 0.5537], ["B", 0.3198, 0.175, 0.9289], ["O", 0.3308, 0.4501, 0.3166], ["O", 0.8173, 0.2463, 0.2203], ["B", 0.1724, 0.4969, 0.0527], ["O", 0.1291, 0.261, 0.7998], ["B", 0.8383, 0.9346, 0.6236], ["Sc", 0.8257, 0.5103, 0.3947], ["O", 0.1954, 0.0162, 0.513], ["B", 0.5893, 0.1766, 0.2268], ["O", 0.6082, 0.3147, 0.9317], ["O", 0.3752, 0.2356, 0.8481], ["N", 0.6121, 0.0619, 0.2449], ["Sc", 0.185, 0.2966, 0.1444], ["O", 0.8076, 0.7689, 0.1996], ["O", 0.3433, 0.7331, 0.5731], ["O", 0.3196, 0.465, 0.6054], ["O", 0.9665, 0.1812, 0.8962], ["Sc", 0.6977, 0.7196, 0.5867], ["B", 0.0149, 0.488, 0.2052], ["O", 0.0314, 0.1262, 0.6811], ["O", 0.299, 0.7987, 0.3688], ["N", 0.8171, 0.5154, 0.5757], ["O", 0.8253, 0.6182, 0.8808], ["O", 0.2751, 0.0761, 0.9123], ["B", 0.4991, 0.5543, 0.4897], ["Sc", 0.4159, 0.5755, 0.0864], ["Sc", 0.9249, 0.2469, 0.0634], ["B", 0.2809, 0.3642, 0.3665], ["B", 0.052, 0.6136, 0.4864], ["O", 0.8165, 0.0066, 0.9266], ["Sc", 0.5285, 0.5612, 0.7751], ["O", 0.9723, 0.4405, 0.3003], ["B", 0.8599, 0.9238, 0.9862], ["Sc", 0.8843, 0.8024, 0.4048], ["O", 0.542, 0.8086, 0.5952], ["N", 0.6538, 0.4276, 0.7023], ["B", 0.5667, 0.7141, 0.0217], ["O", 0.928, 0.5583, 0.1576], ["Sc", 0.2991, 0.6294, 0.3569], ["O", 0.0234, 0.8762, 0.469], ["O", 0.3381, 0.3168, 0.4553], ["O", 0.347, 0.8081, 0.9213], ["Sc", 0.0012, 0.7841, 0.772], ["O", 0.5629, 0.1962, 0.1169], ["Sc", 0.6677, 0.3361, 0.1135], ["O", 0.5189, 0.617, 0.5871], ["B", 0.8315, 0.5098, 0.1078], ["O", 0.4447, 0.4248, 0.8255], ["B", 0.8299, 0.881, 0.2044], ["Sc", 0.9787, 0.2727, 0.3271], ["O", 0.3159, 0.6608, 0.1959], ["O", 0.5094, 0.4332, 0.1269], ["O", 0.8592, 0.9301, 0.3016], ["N", 0.6185, 0.2761, 0.2951], ["Sc", 0.6712, 0.667, 0.2542], ["B", 0.3976, 0.7114, 0.8821], ["O", 0.113, 0.6662, 0.8232], ["O", 0.1678, 0.634, 0.4702], ["O", 0.1958, 0.2359, 0.6198], ["O", 0.6832, 0.4995, 0.289], ["O", 0.5334, 0.7029, 0.1391], ["O", 0.818, 0.9373, 0.1026], ["B", 0.5859, 0.9655, 0.2788], ["Sc", 0.2887, 0.3575, 0.7329], ["O", 0.3203, 0.2313, 0.0373], ["N", 0.4911, 0.6518, 0.9443], ["O", 0.5005, 0.441, 0.4877], ["Sc", 0.6652, 0.0515, 0.0495], ["Sc", 0.819, 0.7093, 0.0202], ["O", 0.1306, 0.7851, 0.6571], ["B", 0.6976, 0.2347, 0.9084], ["B", 0.9082, 0.5856, 0.6248], ["B", 0.3231, 0.034, 0.2267], ["N", 0.1278, 0.4634, 0.1572], ["O", 0.6592, 0.7746, 0.9992], ["O", 0.4419, 0.3042, 0.6254], ["O", 0.109, 0.5562, 0.9787], ["Sc", 0.2221, 0.1683, 0.4548], ["O", 0.6698, 0.6645, 0.7515], ["O", 0.1884, 0.4893, 0.7932], ["B", 0.062, 0.2473, 0.8949], ["Sc", 0.3922, 0.8115, 0.232], ["O", 0.5603, 0.8667, 0.2989], ["B", 0.4609, 0.7336, 0.5864], ["Sc", 0.376, 0.9588, 0.9768], ["O", 0.0436, 0.1676, 0.4319], ["O", 0.4831, 0.6022, 0.3884], ["O", 0.735, 0.58, 0.097], ["Sc", 0.2246, 0.6338, 0.672], ["O", 0.2927, 0.4667, 0.0256], ["N", 0.8756, 0.6786, 0.6965], ["O", 0.9618, 0.6396, 0.4174], ["O", 0.8055, 0.3317, 0.4015], ["O", 0.833, 0.4011, 0.0715], ["O", 0.0277, 0.5659, 0.5877], ["O", 0.0835, 0.3042, 0.9931], ["O", 0.9244, 0.8313, 0.9495], ["B", 0.7363, 0.4647, 0.6382], ["B", 0.3991, 0.3826, 0.5482], ["B", 0.1365, 0.5672, 0.8667], ["Sc", 0.0134, 0.0405, 0.5209], ["O", 0.3094, 0.1121, 0.302], ["O", 0.8928, 0.9163, 0.7245], ["O", 0.3709, 0.6569, 0.7804], ["O", 0.7552, 0.2041, 0.0036], ["N", 0.341, 0.9498, 0.1521], ["O", 0.538, 0.0033, 0.9673], ["O", 0.8383, 0.0434, 0.5991], ["B", 0.1163, 0.2012, 0.6955], ["B", 0.7865, 0.6526, 0.7824], ["O", 0.7168, 0.1917, 0.8014], ["O", 0.1849, 0.3091, 0.3279], ["B", 0.7456, 0.2831, 0.3143], ["Sc", 0.5206, 0.4286, 0.3092], ["Sc", 0.8739, 0.086, 0.7779], ["Sc", 0.1995, 0.8476, 0.5131], ["Sc", 0.5595, 0.3009, 0.7472], ["Sc", 0.4273, 0.3494, 0.9763], ["O", 0.7372, 0.6814, 0.4125], ["O", 0.0444, 0.2112, 0.1781]]}, "run_times": ["r²SCAN and HSE06 on the channel's crystal in our DFT code (8 atoms): 8 s on 16 vCPUs (Intel Xeon).", "melt, quench and vibrations of the glass with PET-MAD, 6 runs (121 atoms): 3,296 to 3,415 s each on 4 vCPUs (AMD EPYC).", "r²SCAN relaxation of the glass in our DFT code, 6 runs (121 atoms): 228 to 532 s each on 16 vCPUs (AMD EPYC).", "levels of the glass in our DFT code, once with HSE06 and twice with dielectric-dependent PBE0, 6 runs (121 atoms): 295 to 1,188 s each on 16 vCPUs (AMD EPYC, Intel Xeon).", "melt and quench of the insulator on the channel with PET-MAD, 10 runs (291 atoms): 1,593 to 5,458 s each on 16 vCPUs (AMD EPYC).", "r²SCAN relaxation of the stack in our DFT code, 10 runs (387 atoms): 239 to 724 s each on 16 vCPUs (AMD EPYC, Intel Xeon)."]}